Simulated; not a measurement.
{"formula": "Ho2Au2In", "space_group": "P4/mbm", "property": "optical response and colour of a metal", "method": {"name": "r²SCAN", "program": "our DFT code", "known_error": "In our tests on 21 metals, its reflectance near 633 nm missed the measured one by 4 percentage points in the median, but by 19 to 28 in copper, TiN and AuAl₂, and in an earlier test by 38 in VN."}, "notes": ["The spectrum is that of independent particles, without local fields or spin–orbit coupling. The free electrons' damping isn't calculated, but taken as 0.1 eV. The transitions between bands are smeared by 0.1 eV, and their lifetimes, which would smooth peaks and dips, are left out.", "A reflectance is a flat surface's at normal incidence, and the colour is that of its mirror reflection in daylight. They and ε are means over polarisations. The film is free-standing and has that mean ε, and the sunlight is AM1.5G. The sphere is far smaller than the wavelength, and a value for a range is a mean over photon energy. The dip is the lowest clear local minimum from 390 to 750 nm, and its place is only rough.", "The lowest plasmon is taken as the first energy at which ε₁ rises through zero with an ε₂ under 2, or under 5 if that zero is sharp. The strongest peak of energy loss can lie far higher. Over 8 eV ε₁ often grazes zero, so the plasmon can be many eV wide, and another zero could have counted. Its energy hasn't been tested against measurement.", "The remaining notes are on the crystal's structure and ground state.", "The ground state's values with spin–orbit coupling are our DFT code's without it, plus the changes that VASP finds in r²SCAN, since our DFT code can't add it with our PAW files that hold 4f electrons in the core."], "structure": {"cell": {"a": 7.884, "c": 3.678}, "sites": [["Ho", "4g", 0.1688, 0.6688, 0], ["Au", "4h", 0.3711, 0.8711, 0.5], ["In", "2b", 0, 0, 0.5]], "relaxed_in": "r²SCAN", "starting_structure": "a calculated one from the Materials Project"}, "values": {"unscreened_plasma_energy_of_free_electrons_eV": 4.07, "least_unscreened_plasma_energy_over_polarisations_eV": 3.08, "polarisation_of_plasmon_and_onset": "along c", "lowest_plasmon_eV": 11.65, "interband_onset_eV": null, "reflectance_percent": {"450 nm": 48, "550 nm": 48, "633 nm": 66, "650 nm": 67}, "permittivity_at_633_nm": {"ε1": -9.1, "ε2": 15}, "dip_in_reflectance": {"wavelength_nm": 490, "reflectance_percent": 46}, "interband_ε2": {"0.5 eV": 55, "0.75 eV": 51, "1 eV": 39, "1.25 eV": 31, "1.5 eV": 24, "2 eV": 13, "3 eV": 13, "5 eV": 5.2}, "plasmonic_quality_−ε1/ε2_at_633_nm": 0.62, "colour_CIELAB": {"L*": 77, "a*": 12, "b*": 5, "C*": 13}, "sunlight_absorbed_by_an_opaque_piece_percent": 38, "daylight_through_a_10_nm_film_percent": 36, "width_of_hyperbolic_range_eV": 0.0, "absorption_of_a_small_sphere_in_water_um2_per_um3": {"400 to 700 nm": 20, "700 to 1350 nm": 4.3}, "mean_interband_ε2_from_800_to_2500_nm": 39}, "ground_state": {"method": "r²SCAN", "program": "our DFT code", "energy_above_hull_meV_per_atom": 0, "magnetic_order_without_4f_moments": "none"}, "notes_on_the_results": {"notes": ["Our DFT code found the electrons' ground state again for the spectrum, with its own PAW datasets, at the structure that an earlier build had relaxed. The spectrum's ε₁ includes, at each photon energy, the part from the empty bands above those that are summed, and from the atoms' cores where their datasets allow that.", "The free electrons' plasma energy is 4.07 eV (3.1 across c and 5.6 along c). The plasmon is given for light polarised along c, where the crystal conducts best. That polarisation's ε₁ first rises through zero at 2.97 eV, but with an ε₂ of 8.2 that is too damped to count as a plasmon. The lowest zero that is sharp, or has little loss, is the plasmon at 11.65 eV.", "Up to 8 eV, the mean ε₂ of the transitions between bands has a local peak of 14 at 2.7 eV. For light polarised along c, the ε₂ of the transitions between bands is already over 1 at 0.3 eV, the lowest energy that is looked at, so no onset is given. A clear window, in which it stays under 1 just above the plasmon, is looked for only where the plasmon lies under 5 eV.", "At 633 nm, by axis, ε is −7.9 + 18i across c and −11 + 7.2i along c. Depending on the polarisation, it reflects 62% across c and 75% along c, a contrast of 13 points.", "Between 0.5 and 5 eV, a small sphere of it in water absorbs with its most prominent peak at 2.23 eV, where its cross-section for each volume is 27 μm² per μm³ and ε is −4.4 + 5.3i for the polarisation that absorbs most. By 5 eV that cross-section has risen further, to 90. The sphere's plasmon needs ε₁ near −3.5 and a small ε₂.", "From 6.26 eV to 7.74 eV, ε₁ is negative for one polarisation and positive for another, and that is the widest of several such stretches. But to count as hyperbolic it has to be larger in size than ε₂ in both, and no such range is 0.05 eV wide. Within that stretch it comes nearest at 7.40 eV, where ε is −0.90 + 4.5i across c and 0.89 + 4.5i along c.", "r²SCAN puts the filled d bands of Au too high, so any transitions from them begin too low, in a true metal by some tenths of an eV. The 4f electrons of Ho are held in the core, so their absorption is missing.", "ε₁ only grazes zero at the plasmon of 11.65 eV, so a small change in ε₁ would remove that crossing. At energies just above the plasmon it stays under 0.03, and it turns negative again at 11.84 eV. Its widest positive stretch after that is from 13.19 eV to the spectrum's end, at 24.00 eV.", "The remaining notes are on the crystal's structure and ground state.", "Ho is calculated as trivalent, with its 4f electrons held in the core, so their moment and levels are left out. For the structure and ground state, its PAW file is pslibrary's, regenerated with an added f projector that was set by agreement with VASP."]}, "run_times": {"this_property": ["Our DFT code, r²SCAN single point with independent-particle optics (10 atoms, 252 k-points, 88 empty bands, k·p interpolation between 63 of the k-points): 22 s on 16 vCPUs (Intel Xeon)."]}}